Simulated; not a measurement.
{"material": "amorphous Zr₇₁Sr₂₀Hf₉ oxide", "family": "amorphous high-κ oxides", "design": {"base": "Zr", "second": "Sr", "second_percent": 20, "third": "Hf", "third_percent": 9, "fourth": null, "fourth_percent": 0, "nitrogen": 0}, "nominal_atomic_percent": {"Hf": 3.21, "O": 64.29, "Sr": 7.14, "Zr": 25.36}, "method": "One cell of this glass, which learned potentials quenched from the melt and DFT then relaxed. One cell's values scatter about the glass's. Springs kept the hot anions from pairing. So fast a quench leaves more disorder than a real glass has, and the composition may really crystallise or unmix. VASP then calculated the cells in r²SCAN+rVV10 at one k-point, without spin. A cell counts as relaxed if no force is over 0.15 eV/Å. A learned potential proposes how the ions follow a strain or a field, and directions in which it slides are pinned. That can leave one cell's modulus a fifth too high. The moduli are Voigt's averages, an upper bound. Neighbours are counted within 1.32 times the cation's usual distance to its three nearest anions, and their means are over the cations. The mean bond length averages each kind of bond's median. The formation energy is from the elements' crystals and molecules, whose runs had their own cutoff and k-meshes, with no correction. The electrons' responses are plain r²SCAN's. The spectrum is of independent electrons on a finer mesh, with the empty bands raised by HSE06's shift. Tauc's line is fitted where α is 30,000 to 200,000 per cm, and no gap is given where it ends well below the cells' lowest transitions. The index is at 633 nm, from ε∞ in a finite field, with that spectrum's dispersion.", "check_against_measurements": {"summary": "Against measurements on dense films and bulk glasses of oxides and oxynitrides, this method's mean error, and its root-mean-square error in a change, were: density 1% low and 5% (45 cases); Young's modulus 18% low and 21% (29 cases); index 1% high and 3% (34 cases); dielectric constant κ 3% low and 37% (76 cases); Tauc gap 13% low and 23% (31 cases, and 1 with no value). Over amorphous materials of all sorts, they were 1% high and 2% for 50 bond lengths, and 1% high and 13% for 53 coordination numbers. No formation energy or thermal conductivity was compared.", "properties": {"density": {"bar": "met", "least_change_taken_as_resolved": "12%"}, "Young's modulus": {"bar": "missed, with an error in a change of 21% (23% among films), against a bar of 11% and 64% for predicting no change", "least_change_taken_as_resolved": "26%"}, "refractive index": {"bar": "missed, with an error in a change of 4.1% among films, against a bar of 3.5% and 19% for predicting no change", "least_change_taken_as_resolved": "7%"}, "dielectric constant κ": {"bar": "missed, with an error in a change of 37% (45% among films), against a bar of 15% and 90% for predicting no change", "least_change_taken_as_resolved": "57%"}, "Tauc gap": {"bar": "missed, with an error in a change of 23%, against a bar of 9% and 39% for predicting no change", "least_change_taken_as_resolved": "26%"}, "mean bond length": {"bar": "missed, with an error in a change of 2.7% among films, against a bar of 2% and 22% for predicting no change", "least_change_taken_as_resolved": "4%"}, "mean coordination number": {"bar": "missed, with an error in a change of 13% (15% among films), against a bar of 10% and 69% for predicting no change", "least_change_taken_as_resolved": "17%"}}}, "known_limit": "In the comparison with measurements, five of nine films with much La or Zr had a calculated κ of 1.6 to 1.8 times the measured one, though two of LaLuO₃ had a third too little. So a rise in κ that comes from adding either may not be real.", "atoms_in_the_cell": {"Hf": 3, "O": 63, "Sr": 7, "Zr": 25}, "density_g_per_cm3": 5.313, "youngs_modulus_gpa": 109.206, "mean_coordination": 6.229, "mean_bond_length_angstrom": 2.212, "formation_energy_ev_per_atom": -3.594, "static_dielectric_constant": 18.932, "refractive_index": 2.044, "tauc_gap_ev": 5.229, "bulk_modulus_gpa": 98.235, "shear_modulus_gpa": 41.532, "electronic_dielectric_constant": 4.042, "hse06_gap_between_levels_at_gamma_ev": 4.953, "failures": [], "structure_from_the_learned_potential": {"cubic_cell_side_angstrom": 11.144, "positions_angstrom": {"Hf": [[9.787, 1.305, 2.817], [2.595, 5.946, 4.74], [2.556, 9.94, 9.78]], "O": [[9.786, 5.086, 0.572], [7.211, 0.746, 8.107], [3.491, 8.392, 8.807], [1.991, 4.2, 1.887], [10.505, 8.063, 9.634], [10.843, 1.346, 10.041], [5.671, 2.441, 10.273], [2.319, 9.901, 2.65], [2.705, 2.196, 4.566], [6.409, 8.438, 3.845], [5.554, 0.681, 1.244], [8.973, 0.242, 4.397], [10.776, 2.643, 1.358], [9.262, 5.231, 5.702], [3.447, 6.116, 6.558], [3.874, 4.594, 4.146], [10.302, 3.228, 3.837], [5.142, 3.451, 2.019], [8.224, 8.683, 7.671], [8.001, 2.461, 2.694], [1.942, 2.204, 8.74], [5.069, 8.351, 6.333], [1.121, 4.602, 5.331], [10.474, 5.258, 8.209], [6.714, 5.107, 4.79], [6.295, 8.385, 9.669], [1.195, 7.408, 6.017], [3.068, 3.26, 10.838], [3.346, 6.837, 0.984], [11.048, 8.502, 2.274], [1.712, 6.114, 9.488], [9.846, 10.852, 1.649], [8.869, 7.974, 0.759], [0.512, 3.958, 10.491], [9.7, 0.287, 7.502], [8.961, 10.099, 10.226], [3.324, 7.532, 3.742], [4.568, 5.621, 10.036], [2.674, 0.579, 10.821], [6.382, 10.864, 5.672], [8.967, 2.831, 8.965], [7.987, 2.714, 5.849], [0.816, 6.304, 0.773], [0.449, 0.962, 3.697], [8.491, 6.262, 9.824], [10.845, 2.787, 6.887], [1.042, 6.335, 3.369], [1.215, 0.749, 6.092], [8.322, 1.617, 0.094], [1.352, 9.153, 0.132], [7.461, 5.101, 2.331], [9.561, 7.991, 5.172], [1.123, 10.297, 8.447], [4.029, 9.441, 0.189], [3.93, 0.033, 8.695], [4.266, 0.053, 3.582], [7.418, 4.13, 10.996], [9.737, 5.723, 3.235], [7.095, 4.683, 7.778], [6.153, 7.019, 0.826], [4.511, 3.4, 8.159], [2.489, 1.484, 1.913], [3.05, 9.8, 5.58]], "Sr": [[5.806, 9.976, 7.991], [8.713, 9.133, 3.204], [10.589, 9.03, 7.182], [5.41, 3.605, 5.962], [5.392, 6.219, 2.962], [7.296, 7.076, 6.072], [1.737, 4.482, 7.781]], "Zr": [[0.513, 1.051, 7.948], [1.839, 7.968, 2.117], [0.631, 2.587, 5.079], [3.386, 3.086, 2.799], [0.035, 4.882, 2.079], [8.701, 0.718, 9.38], [2.549, 5.267, 11.072], [4.783, 7.621, 10.697], [10.701, 6.461, 4.934], [6.573, 2.374, 1.096], [8.303, 8.252, 9.562], [8.287, 4.247, 3.938], [5.989, 4.28, 9.41], [9.52, 3.212, 10.862], [1.322, 2.184, 0.073], [7.94, 6.114, 0.731], [10.823, 6.133, 9.999], [9.076, 4.051, 7.353], [10.495, 9.308, 0.503], [5.128, 9.634, 4.688], [3.902, 1.887, 9.368], [3.758, 11.022, 1.487], [2.266, 0.088, 4.305], [3.121, 8.086, 6.832], [8.093, 0.743, 6.135]]}}, "structure_relaxed_by_dft": {"cubic_cell_side_angstrom": 11.152, "positions_angstrom": {"Hf": [[9.802, 1.303, 2.824], [2.602, 5.972, 4.742], [2.558, 9.948, 9.788]], "O": [[9.79, 5.092, 0.562], [7.213, 0.758, 8.106], [3.494, 8.391, 8.832], [1.989, 4.201, 1.871], [10.514, 8.084, 9.641], [10.847, 1.354, 10.048], [5.675, 2.448, 10.286], [2.312, 9.911, 2.662], [2.712, 2.201, 4.556], [6.427, 8.405, 3.856], [5.536, 0.695, 1.249], [8.982, 0.236, 4.391], [10.774, 2.643, 1.357], [9.268, 5.235, 5.704], [3.458, 6.113, 6.564], [3.863, 4.599, 4.142], [10.308, 3.217, 3.844], [5.164, 3.471, 2.033], [8.22, 8.705, 7.686], [8.009, 2.456, 2.697], [1.942, 2.216, 8.752], [5.076, 8.341, 6.351], [1.124, 4.613, 5.322], [10.48, 5.256, 8.21], [6.716, 5.094, 4.791], [6.293, 8.436, 9.701], [1.211, 7.4, 6.012], [3.075, 3.263, 10.857], [3.341, 6.84, 0.984], [11.052, 8.503, 2.274], [1.708, 6.127, 9.479], [9.859, 10.867, 1.646], [8.874, 7.976, 0.755], [0.52, 3.975, 10.509], [9.707, 0.288, 7.502], [8.973, 10.116, 10.238], [3.365, 7.556, 3.757], [4.562, 5.628, 10.045], [2.663, 0.581, 10.83], [6.396, 10.834, 5.661], [8.977, 2.835, 8.97], [8.0, 2.707, 5.844], [0.81, 6.319, 0.759], [0.452, 0.953, 3.712], [8.5, 6.281, 9.818], [10.861, 2.793, 6.894], [1.065, 6.354, 3.358], [1.238, 0.767, 6.107], [8.322, 1.623, 0.091], [1.355, 9.16, 0.138], [7.493, 5.113, 2.334], [9.578, 7.987, 5.19], [1.124, 10.309, 8.457], [4.015, 9.448, 0.202], [3.938, 0.025, 8.722], [4.27, 0.025, 3.584], [7.414, 4.145, 11.0], [9.764, 5.714, 3.244], [7.103, 4.682, 7.778], [6.151, 7.023, 0.827], [4.511, 3.399, 8.17], [2.476, 1.493, 1.919], [3.052, 9.794, 5.599]], "Sr": [[5.81, 9.99, 7.989], [8.73, 9.126, 3.22], [10.592, 9.034, 7.195], [5.396, 3.607, 5.962], [5.404, 6.206, 2.961], [7.303, 7.071, 6.08], [1.746, 4.487, 7.775]], "Zr": [[0.511, 1.06, 7.957], [1.844, 7.988, 2.103], [0.64, 2.59, 5.08], [3.394, 3.101, 2.788], [0.039, 4.898, 2.066], [8.706, 0.724, 9.386], [2.545, 5.274, 11.069], [4.776, 7.633, 10.706], [10.723, 6.455, 4.935], [6.576, 2.373, 1.092], [8.294, 8.274, 9.582], [8.296, 4.235, 3.941], [5.981, 4.286, 9.406], [9.527, 3.215, 10.867], [1.316, 2.193, 0.081], [7.934, 6.117, 0.717], [10.825, 6.148, 9.996], [9.08, 4.048, 7.348], [10.498, 9.314, 0.5], [5.122, 9.594, 4.688], [3.898, 1.886, 9.395], [3.738, 11.034, 1.492], [2.277, 0.091, 4.327], [3.123, 8.088, 6.854], [8.094, 0.727, 6.13]]}}, "run_times": ["melt and quench on the learned potential PET-MAD-S 1.6 (with VASP's single points, to correct its pressure), 6 runs (98 to 101 atoms): 7,107 to 9,900 s each on 4 vCPUs (AMD EPYC).", "r²SCAN+rVV10 relaxation in VASP, 6 runs (98 to 101 atoms): 303 to 739 s each on 16 vCPUs (AMD EPYC, Intel Xeon).", "r²SCAN response to a field in VASP, 4 runs (98 to 101 atoms): 1,187 to 2,457 s each on 16 vCPUs (AMD EPYC, Intel Xeon).", "r²SCAN+rVV10 force constants in VASP, 4 runs (98 to 101 atoms): 418 to 804 s each on 16 vCPUs (AMD EPYC, Intel Xeon).", "r²SCAN+rVV10 elastic constants in VASP, 6 runs (98 to 101 atoms): 769 to 1,696 s each on 16 vCPUs (AMD EPYC, Intel Xeon).", "HSE06 levels in VASP, 4 runs (98 to 101 atoms): 269 to 376 s each on 16 vCPUs (AMD EPYC).", "r²SCAN optical spectrum in VASP, 4 runs (98 to 101 atoms): 855 to 1,214 s each on 16 vCPUs (AMD EPYC)."]}